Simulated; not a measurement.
{"formula": "ZnGa2O4", "space_group": "Fd-3m", "property": "point defect", "of": {"defect": "Ga on Zn's site"}, "method": {"name": "HSE06 supercell at one k-point, with the atoms held where r²SCAN left them after a search in PBEsol, and corrected for its size", "program": "VASP 6.6.1, with our DFT code for the band gap and the permittivities, and pydefect 0.10.1 for the correction", "known_error": "This sort of defect wasn't checked systematically, but donors' levels deeper than 0.1 eV were 0.3 eV from measured ones on average, and anion vacancies' 0.5 eV."}, "notes": ["Charges from +1 to −1 were calculated, in a supercell of 84 atoms whose images lie 10.2 Å apart. There, at one mean-value k-point, away from Γ, VASP relaxed seven defect structures with PBEsol, and then, with r²SCAN, the best at each charge that the defect held. A relaxation stops, often at its first step in the second functional, once it is predicted to gain under 4 meV more in the first or 8 meV in the second, and that gain is counted. One that runs out of steps may have up to 50 meV left. The size correction (after Kumagai and Oba) uses a static permittivity of 10.5.", "A DX centre isn't ruled out, since the search has missed that deep state of charge −1 in other such donors. Only the nearest neighbours are listed, so longer bonds may be left out.", "The remaining notes are on the crystal's structure and ground state.", "The gap in r²SCAN is typically 20 to 30% too narrow, by our tests."], "caution": "Some of these results are doubtful; see the notes after them.", "values": {"host_band_gap_eV": 4.4, "stable_charges": [1, 0], "transition_levels": [{"charges": "+1/0", "above_valence_band_eV": 4.37, "below_conduction_band_eV": 0.03, "kind": "shallow donor"}]}, "structure": {"origin_choice": 2, "cell": {"a": 8.328}, "sites": [["Zn", "8a", 0.125, 0.125, 0.125], ["Ga", "16d", 0.5, 0.5, 0.5], ["O", "32e", 0.2616, 0.2616, 0.2616]], "relaxed_in": "r²SCAN", "starting_structure": "a calculated one from the Materials Project"}, "ground_state": {"method": "r²SCAN", "program": "our DFT code", "energy_above_hull_meV_per_atom": 0, "magnetic_order": "none"}, "notes_on_the_results": {"notes": ["VASP then ran HSE06 on two of the defect's structures and on the perfect cell, with the atoms held. Those are the states that were stable in r²SCAN or might become so, and the hybrid hasn't tested any other charge. The valence-band top is the perfect cell's highest level, moved by r²SCAN's step from its k-point to the true top, and the gap of 4.4 eV is HSE06's by our DFT code.", "As the Fermi level rises through the gap, the defect's charge goes from +1 to 0. (+1/0) is shallow: no deeper state of its electron was found, and a hydrogen-like model with a calculated band mass of 0.27 free-electron masses binds it by roughly 0.033 eV. No negative state was found to be stable in the gap.", "Counting from the valence-band top, the study from r²SCAN's energies, in the same gap, has (+1/0) shallow, about 0.033 eV from the conduction-band bottom by a hydrogen-like model.", "At a charge of +1, it has 4 O at 1.88 Å, where Zn had 4 O at 1.97 Å.", "In HSE06 some of the charge is in a band at a charge of 0, so that state is left out.", "These further numbers aren't settled. A state at a charge of 0 isn't counted, since some of the charge is in a band. If it is counted, then by HSE06's own states, at +1 and 0, (+1/0) lies 0.59 eV inside the conduction band. The energy of so spread an electron depends on the cell. At its one k-point, the perfect crystal's lowest empty level lies 0.98 eV above the conduction-band bottom, and the electron gains up to 0.15 eV by exchange with itself.", "A shallow level's depth isn't the hybrid's own, since the model takes its mass and permittivity from the study in r²SCAN. HSE06 often makes so wide a gap too narrow, by a few tenths of an eV or, in the widest, by over 2 eV, so levels may lie further from one edge or both than is given, and one just inside the true gap may be missed.", "The remaining notes are on the crystal's structure and ground state.", "Learned potentials relaxed some other structures of this formula and put them higher, and DFT didn't calculate them, so one may still be lower."]}, "run_times": {"this_property": ["Our DFT code, r²SCAN single point (14 atoms, 4×4×4 k-mesh): 5 s on 4 vCPUs (Intel Xeon Platinum 8259CL).", "Our DFT code, HSE06 single point with band energies (14 atoms, 4×4×4 k-mesh, bands at 1 k-point): 22 s on 16 vCPUs (AMD EPYC).", "Our DFT code, r²SCAN single point with band energies (14 atoms, 5×5×5 k-mesh, bands at 4 k-points): 6 s on 4 vCPUs (AMD EPYC).", "Our DFT code, r²SCAN DFPT Γ-point phonons, permittivity and Born charges with their ground state (14 atoms, 4×4×4 k-mesh, 4×4×4 k-mesh for the density and further k-points of its own for the field's response): 13 s on 16 vCPUs (AMD EPYC).", "pydefect, finite-size charge corrections, 8 runs: 2 to 3 s each on 4 vCPUs, summing to 18 s.", "Its runs, timed or not, include those on the perfect crystal, and the semilocal search for the defect's structures."]}}